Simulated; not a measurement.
{"formula": "Mg2Ga9Al", "space_group": "P4/mmm", "property": "optical response and colour of a metal", "method": {"name": "r²SCAN", "program": "dft", "known_error": "In our tests on 21 metals, its reflectance near 633 nm missed the measured one by 4 percentage points in the median, but by 19 to 28 in copper, TiN and AuAl₂, and in an earlier test by 38 in VN."}, "notes": ["The spectrum is that of independent particles, without local fields or spin–orbit coupling. The free electrons' damping isn't calculated, but taken as 0.1 eV. The transitions between bands are smeared by 0.1 eV, and their lifetimes, which would smooth peaks and dips, are left out.", "A reflectance is a flat surface's at normal incidence, and the colour is that of its mirror reflection in daylight. They and ε are means over polarisations. The film is free-standing and has that mean ε, and the sunlight is AM1.5G. The sphere is far smaller than the wavelength, and a value for a range is a mean over photon energy.", "The lowest plasmon is taken as the first energy at which ε₁ rises through zero with an ε₂ under 2, or under 5 if that zero is sharp. The strongest peak of energy loss can lie far higher. Over 8 eV ε₁ often grazes zero, so the plasmon can be many eV wide, and another zero could have counted. Its energy hasn't been tested against measurement."], "structure": {"cell": {"a": 4.143, "c": 12.319}, "sites": [["Mg", "2g", 0, 0, 0.3323], ["Ga", "1c", 0.5, 0.5, 0], ["Ga", "2e", 0, 0.5, 0.5], ["Ga", "2h", 0.5, 0.5, 0.3332], ["Ga", "4i", 0, 0.5, 0.162], ["Al", "1a", 0, 0, 0]], "relaxed_in": "r²SCAN", "starting_structure": "a calculated one from the Alexandria database"}, "values": {"unscreened_plasma_energy_of_free_electrons_eV": 9.43, "least_unscreened_plasma_energy_over_polarisations_eV": 8.69, "polarisation_of_plasmon_and_onset": "across c", "lowest_plasmon_eV": 13.83, "interband_onset_eV": null, "reflectance_percent": {"450 nm": 91, "550 nm": 90, "633 nm": 91, "650 nm": 91}, "permittivity_at_633_nm": {"ε1": -54, "ε2": 21}, "interband_ε2": {"0.5 eV": 194, "0.75 eV": 149, "1 eV": 119, "1.25 eV": 67, "1.5 eV": 40, "2 eV": 18, "3 eV": 6.4, "5 eV": 1.5}, "plasmonic_quality_−ε1/ε2_at_633_nm": 2.6, "colour_CIELAB": {"L*": 96, "a*": 0, "b*": 0, "C*": 0}, "sunlight_absorbed_by_an_opaque_piece_percent": 9, "daylight_through_a_10_nm_film_percent": 9, "width_of_hyperbolic_range_eV": 0.0, "absorption_of_a_small_sphere_in_water_um2_per_um3": {"400 to 700 nm": 2.8, "700 to 1350 nm": 0.67}, "mean_interband_ε2_from_800_to_2500_nm": 110}, "ground_state": {"method": "r²SCAN", "program": "dft", "energy_above_hull_meV_per_atom": 95, "magnetic_order": "none"}, "notes_on_the_results": {"notes": ["The free electrons' plasma energy is 9.43 eV (9.8 across c and 8.7 along c). The plasmon is given for light polarised across c, where the crystal conducts best. With the transitions between bands, the lowest plasmon lies at 13.83 eV, where that polarisation's ε₁ rises through zero and ε₂, with the free electrons' part, is 0.05.", "For light polarised across c, the ε₂ of the transitions between bands is already over 1 at 0.3 eV, the lowest energy that is looked at, so no onset is given. A clear window, in which it stays under 1 just above the plasmon, is looked for only where the plasmon lies under 5 eV.", "The absorption of a small sphere of it in water has no strong, clear peak between 0.5 and 5 eV, but rises to 32 μm² per μm³ by 5 eV. The sphere's plasmon needs ε₁ near −3.5 and a small ε₂."]}, "run_times": {"this_property": ["r²SCAN single point with independent-particle optics (12 atoms, 288 k-points, 138 bands, k·p interpolation between the k-points): 3.2 min on 4 vCPUs (AMD EPYC)."]}}